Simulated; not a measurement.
{"formula": "ScHf3Mo8", "space_group": "R3m", "property": "electric field gradients and quadrupole couplings", "method": {"name": "r²SCAN", "program": "dft", "known_error": "In our tests on 74 crystals, 83 quadrupole couplings of various elements lay typically 10% from the measured ones, and within 25% four times in five, though small ones can be far off."}, "notes": ["The gradients are for atoms at rest. Vzz is the tensor's principal value of largest size. A coupling is the size of eQVzz/h, for the isotope's tabulated quadrupole moment Q (Stone, IAEA, INDC(NDS)-0833, 2021). A site's number counts its element's sites in the structure's order.", "Spin–orbit coupling is left out, which can move the gradients at and beside Hf. In our tests it moved some heavy elements' by next to nothing, and Bi's in Bi₂Se₃ by over half."], "caution": "Some of these results are doubtful; see the notes after them.", "structure": {"cell": {"a": 5.338, "c": 26.152}, "sites": [["Sc", "3a", 0, 0, 0], ["Hf", "3a", 0, 0, 0.1253], ["Hf", "3a", 0, 0, 0.5003], ["Hf", "3a", 0, 0, 0.625], ["Mo", "3a", 0, 0, 0.3127], ["Mo", "3a", 0, 0, 0.8127], ["Mo", "9b", 0.1666, 0.8334, 0.8958], ["Mo", "9b", 0.1665, 0.8335, 0.3961]], "relaxed_in": "r²SCAN", "starting_structure": "a guess, made by putting other elements into another crystal's structure, and relaxing or resizing it with learned potentials"}, "values": {"sites": {"Sc": {"Vzz_1e21_V_per_m2": 0.05, "asymmetry": 0.0, "Vzz_axis": "along c (towards a neighbouring Hf)", "isotope": "45Sc", "quadrupole_coupling_size_MHz": 0.241, "highest_NQR_line_MHz": 0.052}, "Hf1": {"Vzz_1e21_V_per_m2": 1.21, "asymmetry": 0.0, "isotope": "177Hf", "quadrupole_coupling_size_MHz": 99.0, "highest_NQR_line_MHz": 21.2}, "Hf2": {"Vzz_1e21_V_per_m2": -0.32, "asymmetry": 0.0, "isotope": "177Hf", "quadrupole_coupling_size_MHz": 26.0, "highest_NQR_line_MHz": 5.57}, "Hf3": {"Vzz_1e21_V_per_m2": -1.21, "asymmetry": 0.0, "isotope": "177Hf", "quadrupole_coupling_size_MHz": 99.0, "highest_NQR_line_MHz": 21.2}, "Mo1": {"Vzz_1e21_V_per_m2": 0.93, "asymmetry": 0.0, "isotope": "95Mo", "quadrupole_coupling_size_MHz": 0.497, "highest_NQR_line_MHz": 0.149}, "Mo2": {"Vzz_1e21_V_per_m2": 0.64, "asymmetry": 0.0, "isotope": "95Mo", "quadrupole_coupling_size_MHz": 0.343, "highest_NQR_line_MHz": 0.103}, "Mo3": {"Vzz_1e21_V_per_m2": -1.16, "asymmetry": 0.89, "isotope": "95Mo", "quadrupole_coupling_size_MHz": 0.617, "highest_NQR_line_MHz": 0.166}, "Mo4": {"Vzz_1e21_V_per_m2": -0.85, "asymmetry": 0.22, "isotope": "95Mo", "quadrupole_coupling_size_MHz": 0.45, "highest_NQR_line_MHz": 0.134}}}, "ground_state": {"method": "r²SCAN", "program": "dft", "energy_above_hull_meV_per_atom": 3, "magnetic_order": "none"}, "notes_on_the_results": {"notes": ["At Hf1, Hf2, Hf3, Mo1, Mo2, Mo3 and Mo4, a coarser mesh of k-points may change the gradient by up to a quarter, or by 0.04 × 10²¹ V/m² where it is small.", "Where the asymmetry is near 1, Vzz's sign and axis say little."]}, "run_times": {"this_property": ["r²SCAN single point with electric field gradients (12 atoms, 864 k-points): 22 s on 16 vCPUs (AMD EPYC).", "r²SCAN single point with electric field gradients (12 atoms, 500 k-points): 48 s on 4 vCPUs (AMD EPYC).", "Together these used 9.1 vCPU-minutes."]}}